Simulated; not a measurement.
{"formula": "CaGa6", "space_group": "P4/mmm", "property": "electric field gradients and quadrupole couplings", "method": {"name": "r²SCAN", "program": "dft", "known_error": "In our tests on 74 crystals, 83 quadrupole couplings of various elements lay typically 10% from the measured ones, and within 25% four times in five, though small ones can be far off."}, "notes": ["The gradients are for atoms at rest. Vzz is the tensor's principal value of largest size. A coupling is the size of eQVzz/h, for the isotope's tabulated quadrupole moment Q (Stone, IAEA, INDC(NDS)-0833, 2021). A site's number counts its element's sites in the structure's order."], "caution": "Some of these results are doubtful; see the notes after them.", "values": {"sites": {"Ca": {"Vzz_1e21_V_per_m2": -0.36, "asymmetry": 0.0, "isotope": "43Ca", "quadrupole_coupling_size_MHz": 0.355, "highest_NQR_line_MHz": 0.076}, "Ga1": {"Vzz_1e21_V_per_m2": -1.37, "asymmetry": 0.0, "Vzz_axis": "along c (towards a neighbouring Ga)", "isotope": "69Ga", "quadrupole_coupling_size_MHz": 5.67, "highest_NQR_line_MHz": 2.84}, "Ga2": {"Vzz_1e21_V_per_m2": -8.48, "asymmetry": 0.68, "Vzz_axis": "along c (towards a neighbouring Ga)", "isotope": "69Ga", "quadrupole_coupling_size_MHz": 35.1, "highest_NQR_line_MHz": 18.8}}}, "structure": {"cell": {"a": 4.263, "c": 7.665}, "sites": [["Ca", "1a", 0, 0, 0], ["Ga", "2h", 0.5, 0.5, 0.1598], ["Ga", "4i", 0, 0.5, 0.3402]], "relaxed_in": "r²SCAN", "starting_structure": "a guess, made by putting other elements into another crystal's structure, and relaxing or resizing it with learned potentials"}, "ground_state": {"method": "r²SCAN", "program": "dft", "energy_above_hull_meV_per_atom": 14, "magnetic_order": "none"}, "notes_on_the_results": {"notes": ["By Löwdin's projections, Ga1's p orbital along the axis of Vzz holds 0.79 electrons, and the two across it 0.79 each on average; Ga2's p orbital along the axis of Vzz holds 0.78 electrons, and the two across it 0.60 each on average. These counts move charge from anions to cations, so they compare only between sites with like neighbours, and to about 0.03 electron. In our tests an imbalance of under 0.2 electron followed the gradient poorly.", "At Ca, a coarser mesh of k-points may change the gradient by up to a quarter, or by 0.04 × 10²¹ V/m² where it is small."]}, "run_times": {"this_property": ["r²SCAN single point with electric field gradients (7 atoms, 2,744 k-points): 12 s on 16 vCPUs (AMD EPYC).", "r²SCAN single point with electric field gradients (7 atoms, 1,440 k-points): 23 s on 4 vCPUs (AMD EPYC).", "r²SCAN single point (7 atoms, 640 k-points): 14 s on 4 vCPUs (AMD EPYC).", "Together these used 5.7 vCPU-minutes."]}}